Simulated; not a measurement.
{"formula": "BaAl2Si2O8", "space_group": "P2_1/c", "property": "spin–orbit splittings at the band edges", "method": {"name": "r²SCAN with spin–orbit coupling", "program": "dft", "known_error": "In our tests on 11 semiconductors with no atom heavier than tellurium, r²SCAN's split-off energies were typically 5% under the measured ones (in Carrier and Wei, arXiv:cond-mat/0403409), while its gaps are usually too narrow, and its spin splittings have had only one test against measurement (Sakano et al., arXiv:1205.3005)."}, "notes": ["The bands, and so the gap, were made self-consistent with spin–orbit coupling, with no atom moved.", "The crystal has an inversion, which with time reversal keeps every level twofold, so no band's spins are split.", "Coordinates of k are in the reciprocal axes of the conventional cell.", "The remaining notes are on the crystal's structure and ground state.", "The gap in r²SCAN is typically 20 to 30% too narrow, by our tests."], "structure": {"cell": {"a": 8.588, "b": 9.606, "c": 9.078, "beta": 90.17}, "sites": [["Ba", "4e", 0.249, 0.0887, 0.1028], ["Al", "4e", 0.0724, 0.6932, 0.0638], ["Al", "4e", 0.4306, 0.0785, 0.7246], ["Si", "4e", 0.0628, 0.0834, 0.7321], ["Si", "4e", 0.4409, 0.6988, 0.0684], ["O", "4e", 0.0039, 0.5727, 0.1945], ["O", "4e", 0.0456, 0.6364, 0.6315], ["O", "4e", 0.0502, 0.1849, 0.5905], ["O", "4e", 0.2408, 0.0885, 0.794], ["O", "4e", 0.265, 0.6646, 0.0199], ["O", "4e", 0.4404, 0.1846, 0.57], ["O", "4e", 0.4558, 0.6407, 0.6278], ["O", "4e", 0.4993, 0.5903, 0.1962]], "relaxed_in": "r²SCAN", "starting_structure": "a measured one from the Crystallography Open Database"}, "values": {"r²SCAN_gap_without_the_coupling_eV": 5.57, "r²SCAN_gap_with_the_coupling_eV": 5.57, "valence_top_at": "zone-boundary point k = (0.5, 0.5, 0)", "conduction_bottom_at": "Γ", "valence_spin_splitting_meV": 0, "valence_spin_splitting_coefficient_α_eV_Å": 0, "conduction_spin_splitting_meV": 0, "conduction_spin_splitting_coefficient_α_eV_Å": 0}, "ground_state": {"method": "r²SCAN", "program": "dft", "energy_above_hull_meV_per_atom": 0, "magnetic_order": "none"}, "notes_on_the_results": {"notes": ["Without the coupling, neither edge is a threefold level that lies clear of the other bands, so no split-off energy is given."]}, "run_times": {"this_property": ["r²SCAN+SOC single point with band energies (52 atoms, 16 k-points, with a search for the band edges over many further k-points): 75 s on 16 vCPUs (AMD EPYC)."]}}